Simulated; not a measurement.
{"formula": "C18H10F4", "space_group": "P-1", "property": "spin–orbit splittings at the band edges", "method": {"name": "r²SCAN with spin–orbit coupling", "program": "dft", "known_error": "In our tests on 11 semiconductors with no atom heavier than tellurium, r²SCAN's split-off energies were typically 5% under the measured ones (in Carrier and Wei, arXiv:cond-mat/0403409), while its gaps are usually too narrow, and its spin splittings have had only one test against measurement (Sakano et al., arXiv:1205.3005)."}, "notes": ["The bands, and so the gap, were made self-consistent with spin–orbit coupling, with no atom moved.", "The crystal has an inversion, which with time reversal keeps every level twofold, so no band's spins are split.", "Coordinates of k are in the reciprocal axes of the conventional cell.", "The remaining notes are on the crystal's structure and ground state.", "In a crystal of molecules, the gap in r²SCAN+rVV10 was typically 35 to 45% narrower than by G₀W₀ in our tests."], "values": {"r²SCAN_gap_without_the_coupling_eV": 2.71, "r²SCAN_gap_with_the_coupling_eV": 2.71, "valence_top_at": "Γ", "conduction_bottom_at": "zone-boundary point k = (0.5, −0.5, 0)", "valence_spin_splitting_meV": 0, "valence_spin_splitting_coefficient_α_eV_Å": 0, "conduction_spin_splitting_meV": 0, "conduction_spin_splitting_coefficient_α_eV_Å": 0}, "structure": {"cell": {"a": 3.645, "b": 6.156, "c": 14.08, "alpha": 96.59, "beta": 90.4, "gamma": 98.26}, "sites": [["C", "2i", 0.0524, 0.3152, 0.2481], ["C", "2i", 0.0562, 0.0504, 0.1016], ["C", "2i", 0.1056, 0.3755, 0.3457], ["C", "2i", 0.1097, 0.1062, 0.2057], ["C", "2i", 0.1108, 0.1554, 0.9418], ["C", "2i", 0.1679, 0.2072, 0.0391], ["C", "2i", 0.2181, 0.223, 0.4002], ["C", "2i", 0.2233, 0.9572, 0.2638], ["C", "2i", 0.2793, 0.0151, 0.3615], ["H", "2i", 0.054, 0.5347, 0.3796], ["H", "2i", 0.0452, 0.5701, 0.7956], ["H", "2i", 0.3095, 0.3694, 0.0665], ["H", "2i", 0.2793, 0.7969, 0.2323], ["H", "2i", 0.375, 0.9035, 0.407], ["F", "2i", 0.2716, 0.2795, 0.4956], ["F", "2i", 0.2407, 0.3139, 0.8858]], "relaxed_in": "r²SCAN+rVV10", "starting_structure": "a measured one from the Crystallography Open Database"}, "ground_state": {"method": "r²SCAN+rVV10", "program": "dft", "energy_above_hull_meV_per_atom": 233, "magnetic_order": "none"}, "notes_on_the_results": {"notes": ["Without the coupling, neither edge is a threefold level that lies clear of the other bands, so no split-off energy is given.", "The remaining notes are on the crystal's structure and ground state.", "Its volume ends 7% smaller than in the measured structure from which it began. The calculation leaves out thermal and zero-point expansion."]}, "run_times": {"this_property": ["r²SCAN single point, 2 runs (32 atoms): 5 s (36 k-points) and 9 s (140 k-points) on 16 vCPUs (AMD EPYC).", "r²SCAN single point with band energies, 3 runs (32 atoms, 36 k-points): from 5 s (bands at 15 k-points) to 16 s (bands at 149 k-points) on 16 vCPUs (AMD EPYC), summing to 31 s.", "r²SCAN+SOC single point with band energies (32 atoms, 36 k-points, with a search for the band edges over many further k-points): 18 s on 16 vCPUs (AMD EPYC).", "Together these used 17 vCPU-minutes."]}}